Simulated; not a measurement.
{"formula": "Sn2TeSe6", "space_group": "C2/m", "property": "point defect", "of": {"defect": "Sn vacancy"}, "method": {"name": "HSE06 supercell at one k-point, with the atoms held where r²SCAN+rVV10 left them after a search in PBEsol, and corrected for its size", "program": "VASP 6.6.1, with our DFT code for the band gap and the permittivities, and pydefect 0.10.1 for the correction"}, "notes": ["Charges from +2 to −4 were calculated, in a supercell of 54 atoms whose images lie 11.6 Å apart. There, at one mean-value k-point, away from Γ, VASP relaxed 57 defect structures with PBEsol, and then, with r²SCAN+rVV10, the best at each charge that the defect held. A relaxation stops, often at its first step in the second functional, once it is predicted to gain under 4 meV more in the first or 8 meV in the second, and that gain is counted. One that runs out of steps may have up to 50 meV left. The size correction (after Kumagai and Oba) uses a static permittivity of 9 to 66 by axis.", "VASP then ran HSE06 on three of the defect's structures and on the perfect cell, with the atoms held. Those are the states that were stable in r²SCAN or might become so, and the hybrid hasn't tested any other charge. The valence-band top is the perfect cell's highest level, moved by r²SCAN's step from its k-point to the true top, and the gap of 0.6 eV is HSE06's by our DFT code. These values leave out spin–orbit coupling, which hardly changes the ground state's gap.", "At a charge of −2 or above, the vacancy's holes can bond the anions around it in many ways. So further starting structures brought those anions together, or moved one towards the empty site. The most promising new structures, if any, were also relaxed in r²SCAN+rVV10, and count where it finds them clearly lower. A still lower one isn't ruled out."], "caution": "Some of these results are doubtful; see the notes after them.", "structure": {"cell": {"a": 16.674, "b": 3.864, "c": 7.734, "beta": 103.06}, "sites": [["Sn", "4i", 0.3327, 0, 0.6649], ["Te", "2a", 0, 0, 0], ["Se", "4i", 0.1725, 0, 0.0898], ["Se", "4i", 0.166, 0, 0.5824], ["Se", "4i", 0.5002, 0, 0.7376]], "relaxed_in": "r²SCAN+rVV10", "starting_structure": "a calculated one from the Alexandria database"}, "values": {"host_band_gap_eV": 0.59, "stable_charges": [0], "transition_levels": []}, "ground_state": {"method": "r²SCAN+rVV10", "program": "our DFT code", "energy_above_hull_meV_per_atom": 8, "magnetic_order": "none"}, "notes_on_the_results": {"notes": ["The defect is neutral at every Fermi level, with no level found in the gap. No positive state was found to be stable in the gap (though the crossing (+2/0) lies only 0.11 eV inside the valence band). No negative state was found to be stable in the gap (though the crossing (0/−2) lies only 0.46 eV inside the conduction band).", "Counting from the valence-band top, the study from r²SCAN+rVV10's energies, in the same gap, has no level in the gap.", "At a charge of 0, one Se atom nearby moves 2.7 Å, into the empty site, and then has 4 Se at 2.64 to 2.73 Å.", "At a charge of 0 it has in effect become Se on Sn's site beside a vacancy of Se. No barrier to that change was calculated, so a plain vacancy may persist, with other levels. Only the nearest neighbours are listed, so longer bonds may be left out.", "The remaining notes are on the crystal's structure and ground state.", "In r²SCAN+rVV10, a gap as narrow as this crystal's is often half the real one, or less."], "on_the_method": {"known_error": "This sort of defect wasn't checked systematically, but donors' levels deeper than 0.1 eV were 0.3 eV from measured ones on average, and anion vacancies' 0.5 eV."}}, "run_times": {"this_property": ["Our DFT code, r²SCAN single point, 2 runs (9 atoms): 8 s (36 k-points) and 15 s (160 k-points) on 4 vCPUs (AMD EPYC).", "Our DFT code, r²SCAN single point with band energies (9 atoms, 96 k-points, bands at 170 k-points): 19 s on 16 vCPUs (AMD EPYC).", "Our DFT code, r²SCAN single point with band energies (9 atoms, 96 k-points, bands at 53 k-points): 19 s on 4 vCPUs (AMD EPYC).", "Our DFT code, HSE06 single point with band energies (9 atoms, 80 k-points, bands at 6 k-points): 4.0 min on 16 vCPUs (Intel Xeon).", "Our DFT code, r²SCAN single point with band energies (9 atoms, 96 k-points, bands at 4 k-points): 20 s on 4 vCPUs (Intel Xeon).", "Our DFT code, r²SCAN DFPT Γ-point phonons, permittivity and Born charges with their ground state (9 atoms, 96 k-points, 288-point k-mesh for the density and further k-points of its own for the field's response): 4.3 min on 16 vCPUs (Intel Xeon).", "pydefect, finite-size charge corrections, 53 runs: 2 to 4 s each on 4 vCPUs, summing to 2.1 min.", "Its runs, timed or not, include those on the perfect crystal, and the semilocal search for the defect's structures."]}}